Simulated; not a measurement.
{"material": "P6₃/mmc Cr₂AlC(0001) on Im-3m W(111)", "family": "joints between two conductors", "design": {"substrate": "W", "film": "Cr2AlC", "fit": 1}, "method": "One abrupt interface between two stoichiometric slabs in vacuum, at 0 K, with the film strained to the substrate. Indices are on the axes of each space group's standard setting. Each crystal was relaxed beforehand in r²SCAN+rVV10 in VASP. The learned potential PET-MAD ranked its faces and endings, and with D3 chose the arrangement, and but for magnetic metals and some other magnets set the film's thinning and inner displacements and each slab's far face, which DFT holds as they are. r²SCAN+rVV10 in our DFT code (PAW, 480 eV, dipole correction) relaxed up to 6 Å on each side of the interface, and the same atoms of each slab alone, for up to three pairs of endings. The values are those of the pair with the highest work of separation less the cost of its two cuts, which is the potential's less what the bare slabs gain in DFT.", "check_against_measurements": {"summary": "The works were compared with published values for 30 pairs. The 6 pairs of solid elements, whose values rest on estimated surface energies, were 0.27 J/m² off (root mean square), but the 24 of a metal on a carbide, nitride or boride, mostly measured as liquid drops and then raised by 28% (the median by which the solid metals' calculated surface energies exceed their liquids' measured surface tensions), were 1.3 J/m² too high on average, and their differences hardly beat predicting none (1.15 against 1.26 J/m²). The work functions of 41 faces, nearly all of elements, were 0.31 eV off, and 0.11 eV too low on average. Works between other compounds, and the distance, are unchecked. About a fifth of the library was added after this comparison: most of its magnets, ordered alloys and semimetals, every crystal of over 24 atoms, and those with Pr, Nd or a noble gas.", "properties": {"work of separation": {"bar": "missed, with an error in a change of 1.18 J/m², against a bar of 0.45 and 1.44 for predicting no change", "least_change_taken_as_resolved": "1.45 J/m²"}, "contact potential": {"bar": "missed, with an error in a change of 0.41 eV, against a bar of 0.30 and 0.82 for predicting no change", "least_change_taken_as_resolved": "0.45 eV"}}}, "warnings": ["Cr₂AlC is taken to have no magnetic order, and so has no spin here, whether or not r²SCAN would give it a moment.", "Nothing tests how far the two crystals would react in time, or whether this interface could be grown. Other faces, endings or oxygen contents can give very different values."], "substrate": {"formula": "W", "space_group": "Im-3m", "lattice_lengths_A": [3.159, 3.159, 3.159], "face": "(111)", "cells_in_the_ending": 1, "outer_planes_before_relaxing": "W, W at 0.9 Å, W at 1.8 Å, W at 2.7 Å", "bare_work_function_eV": 4.26}, "film": {"formula": "Cr2AlC", "space_group": "P6_3/mmc", "lattice_lengths_A": [2.824, 2.824, 12.603], "face": "(0001)", "cells_in_the_ending": 1, "outer_planes_before_relaxing": "Cr, C at 1.1 Å, Cr at 2.1 Å", "on_the_relaxed_bare_face": "each element's outermost atom lies at a depth of 0.0 Å for Cr, 1.0 Å for C and 4.1 Å for Al", "note": "The lattice lengths are the unstrained crystal's, and the bare levels the strained film's.", "bare_work_function_eV": 4.63}, "fit": "7 cells of Cr₂AlC(0001) on 3 of W(111), with [1-540] along [1-21], in 51.8 Å² and 95 atoms; the film is strained by +3.5% and +3.5% in the plane and −2.9% along its normal", "values": {"work_of_separation_J_per_m2": 4.94, "shortest_distance_across_A": 2.22, "contact_potential_eV": 0.37}, "standard_errors": {}, "definitions": {"work_of_separation_J_per_m2": "The energy to part the interface into two relaxed slabs, with the film still strained.", "shortest_distance_across_A": "The shortest distance between an atom of the substrate and one of the film.", "contact_potential_eV": "The film's work function less the substrate's, on the bare faces that join."}, "search": ["the learned potential PET-MAD, with D3's dispersion, relaxed 32 placings of 2 pairs of endings, and has a work of separation of 5.42 J/m² for this one", "Cr₂AlC ends, before relaxing and in one cell of its face, in Cr, C at 1.1 Å, Cr at 2.1 Å"], "other_endings": ["in the same DFT with Cr₂AlC ending in Al, Cr at 2.1 Å, which ranks 1.19 J/m² behind: contact potential +0.26 eV and work of separation 3.76 J/m², with a bare work function of 4.51 eV for Cr₂AlC and Al–W nearest across (its joined cell's furthest atom, of Al, moved 0.87 Å)"], "bonding": "shortest distance across 2.22 Å (C–W, the film's atom first); contacts within 1.17 times their covalent radii and 0.7 Å of both atoms' shortest: C–W 3.9 per nm² at 2.22–2.39 Å, Cr–W 32.8 per nm² at 2.29–3.26 Å", "structure": {"cell_A": [[0.0, 7.738, 0.0], [-6.701, -3.869, 0.0], [0.0, 0.0, 35.84]], "symbols": "W W W W W W W W W W W W W W W W W W W W W W W W W W W W W W W W W W W W W W W Al Cr C Cr Al Cr C Cr Al Cr C Cr Al Cr C Cr Al Cr C Cr Al Cr C Cr Al Cr C Cr Al Cr C Cr Al Cr C Cr Al Cr C Cr Al Cr C Cr Al Cr C Cr Al Cr C Cr Al Cr C Cr", "substrate_atoms": 39, "positions_from_the_learned_potential_A": [[-4.46, -0.0, 6.63], [-2.23, 1.29, 7.36], [-4.46, 2.57, 8.15], [-6.7, 3.87, 9.12], [-2.23, 1.29, 10.03], [-4.47, 2.58, 10.94], [-4.47, -0.0, 11.87], [-2.24, 1.29, 12.78], [-4.47, 2.58, 13.69], [-4.46, 0.01, 14.58], [-2.24, 1.31, 15.56], [-4.51, 2.58, 16.48], [-4.26, -0.08, 17.3], [-6.7, 3.87, 6.63], [-4.46, 5.15, 7.36], [-6.7, -1.3, 8.15], [-2.23, 3.87, 9.12], [-4.46, 5.16, 10.03], [-6.7, -1.29, 10.94], [0.0, 0.0, 11.87], [-4.47, -2.58, 12.77], [-6.7, -1.28, 13.69], [-0.01, 0.01, 14.54], [-4.47, -2.58, 15.51], [-6.67, -1.24, 16.44], [-0.04, 0.05, 17.07], [-2.23, 3.87, 6.63], [-6.69, 1.29, 7.36], [-2.23, 6.44, 8.15], [-4.46, -0.0, 9.12], [-6.7, 1.29, 10.03], [-2.23, 6.45, 10.94], [-2.23, 3.87, 11.87], [-6.7, 1.29, 12.78], [-2.24, 6.44, 13.67], [-2.24, 3.85, 14.58], [-6.69, 1.29, 15.58], [-2.22, 6.41, 16.37], [-2.34, 3.86, 17.24], [-5.57, -1.11, 29.21], [-0.46, 2.2, 27.1], [-0.14, 3.86, 26.08], [-5.56, -1.11, 25.04], [-0.45, 2.27, 22.97], [-5.44, -1.07, 20.79], [-0.2, 3.85, 20.0], [-0.51, 2.21, 18.89], [-0.78, 0.55, 29.21], [-2.37, -0.01, 27.1], [-2.06, 1.65, 26.08], [-0.78, 0.55, 25.04], [-2.38, -0.05, 22.98], [-0.76, 0.61, 21.02], [-2.05, 1.62, 19.95], [-2.15, 0.02, 18.81], [-4.61, 3.87, 29.21], [-6.2, 3.31, 27.1], [-5.88, -2.77, 26.08], [-4.61, 3.86, 25.04], [-6.16, 3.37, 23.0], [-4.44, 4.0, 20.87], [-5.86, -2.71, 19.94], [-6.12, 3.26, 19.18], [-2.69, 6.08, 29.21], [-4.29, -2.22, 27.1], [-3.97, -0.56, 26.08], [-2.69, 6.07, 25.04], [-4.27, -2.18, 22.96], [-2.8, 6.03, 20.67], [-3.99, -0.56, 19.48], [-4.42, -2.45, 18.46], [-6.52, 1.66, 29.21], [-1.42, 4.97, 27.1], [-1.1, 6.62, 26.08], [-6.52, 1.65, 25.04], [-1.53, 4.95, 22.99], [-6.59, 1.6, 21.12], [-1.08, 6.68, 20.08], [-1.14, 5.2, 18.8], [-3.65, 1.1, 29.21], [-5.25, 0.55, 27.1], [-4.93, 2.2, 26.08], [-3.65, 1.1, 25.04], [-5.21, 0.49, 23.0], [-3.64, 0.89, 20.89], [-4.89, 2.2, 20.27], [-5.52, 0.85, 18.98], [-1.74, 3.31, 29.21], [-3.33, 2.76, 27.1], [-3.01, 4.41, 26.08], [-1.73, 3.31, 25.04], [-3.32, 2.75, 22.97], [-1.84, 3.39, 20.83], [-2.94, 4.37, 19.49], [-3.47, 2.49, 18.92]], "relaxed_positions_A": [[-4.46, -0.0, 6.63], [-2.23, 1.29, 7.36], [-4.46, 2.57, 8.15], [-6.7, 3.87, 9.12], [-2.23, 1.29, 10.03], [-4.47, 2.58, 10.94], [-4.47, 0.0, 11.87], [-2.24, 1.29, 12.79], [-4.46, 2.58, 13.7], [-4.45, 0.01, 14.59], [-2.24, 1.3, 15.56], [-4.5, 2.58, 16.5], [-4.26, -0.1, 17.31], [-6.7, 3.87, 6.63], [-4.46, 5.15, 7.36], [-6.7, -1.3, 8.15], [-2.23, 3.87, 9.12], [-4.46, 5.16, 10.03], [-6.7, -1.29, 10.94], [0.0, 0.0, 11.87], [-4.46, -2.58, 12.78], [-6.69, -1.28, 13.69], [-0.0, 0.01, 14.54], [-4.46, -2.58, 15.53], [-6.66, -1.24, 16.44], [-0.04, 0.05, 17.09], [-2.23, 3.87, 6.63], [-6.69, 1.29, 7.36], [-2.23, 6.44, 8.15], [-4.46, -0.0, 9.12], [-6.7, 1.29, 10.03], [-2.23, 6.45, 10.94], [-2.23, 3.87, 11.87], [-6.7, 1.29, 12.8], [-2.24, 6.44, 13.68], [-2.23, 3.85, 14.58], [-6.68, 1.29, 15.56], [-2.21, 6.4, 16.39], [-2.31, 3.84, 17.24], [-5.59, -1.1, 29.21], [-0.49, 2.21, 27.09], [-0.17, 3.87, 26.08], [-5.59, -1.1, 25.04], [-0.47, 2.33, 22.98], [-5.48, -1.07, 20.79], [-0.21, 3.86, 20.01], [-0.52, 2.2, 18.92], [-0.81, 0.56, 29.21], [-2.4, 0.0, 27.09], [-2.08, 1.66, 26.08], [-0.81, 0.55, 25.04], [-2.41, -0.06, 22.99], [-0.81, 0.64, 21.05], [-2.08, 1.64, 19.95], [-2.16, 0.02, 18.81], [-4.64, 3.88, 29.21], [-6.23, 3.32, 27.09], [-5.91, -2.76, 26.08], [-4.63, 3.87, 25.04], [-6.16, 3.38, 23.02], [-4.44, 4.0, 20.87], [-5.88, -2.71, 19.95], [-6.17, 3.3, 19.21], [-2.72, 6.09, 29.21], [-4.32, -2.21, 27.09], [-4.0, -0.55, 26.08], [-2.72, 6.08, 25.04], [-4.32, -2.17, 22.99], [-2.82, 6.05, 20.7], [-4.01, -0.53, 19.47], [-4.47, -2.45, 18.47], [-6.55, 1.66, 29.21], [-1.44, 4.97, 27.09], [-1.13, 6.63, 26.08], [-6.55, 1.66, 25.04], [-1.6, 4.95, 22.99], [-6.61, 1.63, 21.16], [-1.12, 6.68, 20.1], [-1.17, 5.18, 18.84], [-3.68, 1.11, 29.21], [-5.27, 0.55, 27.09], [-4.95, 2.21, 26.08], [-3.68, 1.11, 25.04], [-5.23, 0.49, 23.02], [-3.66, 0.95, 20.92], [-4.93, 2.21, 20.24], [-5.53, 0.83, 19.0], [-1.76, 3.32, 29.21], [-3.36, 2.76, 27.09], [-3.04, 4.42, 26.08], [-1.76, 3.32, 25.04], [-3.32, 2.73, 22.99], [-1.86, 3.39, 20.84], [-2.96, 4.39, 19.47], [-3.49, 2.52, 18.94]], "largest_force_eV_per_A": 0.037}, "run_times": ["structure search with the learned potential PET-MAD and D3 (95 atoms): 161 s on 16 vCPUs (AMD EPYC).", "r²SCAN+rVV10 relaxation of a slab in our DFT code, 5 runs (39 to 95 atoms): 87 to 622 s each on 16 vCPUs (AMD EPYC).", "r²SCAN+rVV10 single point of a slab in our DFT code, 5 runs (39 to 95 atoms): 43 to 373 s each on 16 vCPUs (AMD EPYC)."]}